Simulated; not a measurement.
{"formula": "SrInSnBi", "space_group": "Pmmm", "property": "plasma frequency and Fermi velocity", "method": {"name": "r²SCAN+rVV10", "program": "The DFT code and BoltzTraP2 26.3.1", "known_error": "In our tests on 28 metals, its plasma frequencies missed the measured ones by 13% in the median and were mostly too high, most of all in the magnets Fe and FeSn, at 1.7 and 2.6 times the measured."}, "notes": ["BoltzTraP2 interpolated the bands from 1900 irreducible k-points. The sums over the Fermi surface are at 300 K, without spin–orbit coupling. The plasma frequency is Drude's, unscreened. All electrons are taken to have one mean free path λ, which isn't calculated. Correlations that make electrons heavier are left out."], "values": {"plasma_frequency_eV": 6.35, "rms_fermi_velocity_1e5_m_per_s": 10.3, "resistivity_times_mean_free_path_1e-16_ohm_m2": 13.4, "lowest_plasma_frequency_eV": 5.16, "highest_plasma_frequency_eV": 7.0, "resistivity_times_mean_free_path_along_best_axis_1e-16_ohm_m2": 11.8, "resistivity_times_mean_free_path_along_worst_axis_1e-16_ohm_m2": 17.8}, "structure": {"cell": {"a": 4.821, "b": 4.889, "c": 4.976}, "sites": [["Sr", "1a", 0, 0, 0], ["In", "1d", 0.5, 0, 0.5], ["Sn", "1g", 0, 0.5, 0.5], ["Bi", "1f", 0.5, 0.5, 0]], "relaxed_in": "r²SCAN+rVV10", "starting_structure": "a calculated one from the Alexandria database"}, "ground_state": {"method": "r²SCAN+rVV10", "program": "dft", "energy_above_hull_meV_per_atom": 79, "magnetic_order": "none"}, "notes_on_the_results": {"notes": ["The plasma frequency is 7.00 eV along c, 6.73 along a and 5.16 along b, with a root mean square of 6.35. On their own k-mesh, these sums have 0.43 states per eV and atom at the Fermi level.", "The resistivity times λ is 11.8 × 10⁻¹⁶ Ω m² along c, 12.1 along a and 17.8 along b, with a harmonic mean of 13.4."]}, "run_times": {"this_property": ["r²SCAN+rVV10 single point with band energies (4 atoms, 360 k-points, bands at 112 k-points): 11 s on 4 vCPUs (AMD EPYC).", "r²SCAN+rVV10 single point with band energies, 6 runs (4 atoms, 360 k-points): from 7 s (bands at 320 k-points) to 15 s (bands at 1,900 k-points) on 16 vCPUs (AMD EPYC), summing to 57 s.", "BoltzTraP2, band interpolation and Boltzmann transport, 4 runs (4 atoms): from 7 s (3 bands, 112 irreducible k-points) to 26 s (4 bands, 1,900 irreducible k-points) on 4 vCPUs (AMD EPYC), summing to 52 s.", "Together these used 19 vCPU-minutes."]}}